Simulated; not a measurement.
{"formula": "Ag2Cr2O7", "space_group": "P-1", "property": "refractive index and optical absorption", "method": {"name": "r²SCAN by independent particles, moved to HSE06's gap, without excitons, local fields, phonons or spin–orbit coupling", "program": "dft", "known_error": "In our tests on 54 crystals with direct gaps over 1.2 eV, it missed the refractive index measured below the gap by 3% on average, while Abbe numbers were about a quarter too high, and absorption near the edge was often only half the measured."}, "notes": ["The chromate ion also absorbs light below this gap, by an excitation within the ion, so the gap is no edge of absorption. The onsets and the Abbe number are then too high, and the index too low.", "The onsets share the error of HSE06's gap. We have no test on chromates, and in our tests on 35 oxides of other early transition metals with wide gaps, HSE06 lay 1.0 eV above the measured edge of absorption on average.", "Coordinates of k are in the reciprocal axes of the conventional cell.", "The remaining notes are on the crystal's structure and ground state.", "A crystal with this formula and space group has been made, but this one began from another, predicted structure, and needn't have the same arrangement of atoms.", "The gap in r²SCAN is typically 20 to 30% too narrow, by our tests."], "caution": "The crystal's structure or ground state is in some doubt; see the notes after the results.", "values": {"refractive_index_at_long_wavelengths": 2.5, "electronic_permittivity": 6.27, "refractive_index_at_589_nm": 2.86, "refractive_index_at_589_nm_by_polarisation": {"at 32° from c": 2.51, "at 15° from b": 2.87, "at 19° from a": 3.17}, "birefringence_at_long_wavelengths": 0.394, "birefringence_at_589_nm": 0.657, "abbe_number": null, "onset_of_direct_absorption_at_1_per_μm_eV": 2.56, "onset_above_band_gap_eV": 0.07, "onset_of_direct_absorption_at_10_per_μm_eV": 2.69, "direct_absorption_at_589_nm_per_μm": 0, "efficiency_of_an_ideal_solar_cell_0.5_μm_thick_by_direct_absorption_percent": 10.9}, "structure": {"cell": {"a": 6.791, "b": 6.983, "c": 7.046, "alpha": 66.88, "beta": 81.02, "gamma": 81.09}, "sites": [["Ag", "2i", 0.0636, 0.2349, 0.2458], ["Ag", "2i", 0.3572, 0.4065, 0.7275], ["Cr", "2i", 0.1324, 0.729, 0.2455], ["Cr", "2i", 0.406, 0.8736, 0.8158], ["O", "2i", -0.0172, 0.6178, 0.1671], ["O", "2i", 0.0125, 0.8549, 0.3854], ["O", "2i", 0.2524, 0.9105, 0.0274], ["O", "2i", 0.2826, 0.745, 0.7323], ["O", "2i", 0.304, 0.5548, 0.369], ["O", "2i", 0.4403, 0.1052, 0.6522], ["O", "2i", 0.3842, 0.2617, 0.0973]], "relaxed_in": "r²SCAN", "starting_structure": "a calculated one from the Alexandria database"}, "ground_state": {"method": "r²SCAN", "program": "dft", "energy_above_hull_meV_per_atom": 0, "magnetic_order": "none"}, "notes_on_the_results": {"notes": ["Every transition is moved up by 0.98 eV, which makes the least direct gap 2.55 eV, as in HSE06. The band gap in HSE06 is 2.49 eV, and without phonons nothing is absorbed between the two.", "The transition across r²SCAN's least direct gap, at a point near k = (−0.1, 0.33, 0.5), is weak: its Kane energy 2|p|²/m is 0.06 eV, as a mean over polarisations. No transition at that point up to 3.0 eV higher has a mean Kane energy of 1 eV.", "Some polarisation reaches 1 per μm at 2.55 eV, and at 2.64 eV all of them do, a spread of 0.09 eV. The first polarisation lies at 24° from a and the last at 43° from c, 80° apart.", "Up to 10 eV, the mean ε₂, smoothed by 0.1 eV, has peaks of 9.8 at 3.0 eV and 6.1 at 5.2 eV.", "The mean index rises by 0.6353 from 656 to 486 nm, for an Abbe number of 2.9, which doesn't count, since the crystal absorbs at or near those wavelengths.", "Sunlight (AM1.5G) offers 6.3 mA/cm² above the band gap of 2.49 eV, of which a film 500 nm thick on a mirror, with no reflection at its front, absorbs 5.4 by direct transitions. With only the radiative loss of a perfect absorber with that gap, a film's efficiency would be 10.9%.", "The remaining notes are on the crystal's structure and ground state.", "The crystal's relaxation moved far from the starting structure."]}, "run_times": {"this_property": ["HSE06 single point with band energies (22 atoms, 36 k-points, bands at 12 k-points): 58 s on 16 vCPUs (Intel Xeon).", "r²SCAN single point with independent-particle optics (22 atoms, 4×4×4 k-mesh, 194 bands, k·p interpolation between the k-points): 90 s on 16 vCPUs (Intel Xeon).", "r²SCAN single point with independent-particle optics (22 atoms, 4×4×4 k-mesh, 1 k-point for the optics, 52 empty bands): 12 s on 16 vCPUs (AMD EPYC).", "Together these used 43 vCPU-minutes."]}}